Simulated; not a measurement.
{"material": "amorphous SiO₂/largely crystalline HfO₂ with an oxide layer of 50% P and 50% U", "family": "dipole layers between amorphous silica and largely crystalline hafnia", "design": {"dopant": "U", "codopant": "P", "share": 50}, "added_cations_1e14_per_cm2": {"P": 3.63, "U": 3.63}, "method": "Learned potentials made this structure. NEP89 quenched the two films, and PET-MAD relaxed them, and then, with every mass set to 25 u, melted the middle of the stack at 5000 K, held it at 3200 K for 4.5 ps, cooled it to 1400 K in 9 ps and then to 100 K, and relaxed it. r²SCAN at 500 eV (PAW, Γ point, dipole correction) then relaxed it for up to 12 steps, towards 0.12 eV/Å. Atoms tagged 0 stayed where the potentials put them, and those tagged 2 moved as one body. The undoped stacks' and crystalline oxides' values were calculated beforehand in the DFT code, with the same PAW files. A threshold shift is the vacuum step of a blank, which is the same stack with a layer of HfO₂, less this stack's. In trials with P alone, no chain of bonds joined the silica to the hafnia in 3 of 16 cells. The shift of such a cell is that of two separate faces with the oxide between them, and not of a bonded gate stack.", "check_against_measurements": "This method missed its check: for six elements, differences between mean shifts were 0.32 V off, where 0.25 was allowed and predicting no change gives 0.44. That supports a large change's direction, and not its size. The other quantities are unchecked. No measured shift was compared for P. No measured shift was compared for U.", "limits": "There is no silicon channel, gate metal or fixed charge, and the layer was put at the interface by hand. The potentials have no explicit long-range electrostatics. PET-MAD's energies favour large dipoles more than r²SCAN's do, so it probably exaggerates differences between layers. The slab's free faces can set its gap. The melt's height is fixed by an assumed volume for each oxide, which the added thickness mostly repeats.", "note": "This is one small glass. Its step scatters from glass to glass by 0.6 to 1.2 V, depending on the layer, so only the mean of many is a prediction. A state's shares are as the DFT code divides it among the atoms, and another division would give other shares.", "zero_of_the_shifts": "The blank only adds HfO₂ to HfO₂, which should shift nothing, yet its vacuum step lies 0.26 ± 0.05 V from that of the stack with no layer, for an unknown cause. So the zero of these shifts is unsure by about that much, and those from the blank were mostly more negative than the measured ones.", "threshold_shift_of_all_cells_V": {"mean": -0.467, "standard_error": 0.073, "cells": 119, "mean_from_the_stack_with_no_layer": -0.19}, "r2SCAN": {"vacuum_step_hafnia_less_silica_eV": -0.936, "slab_gap_eV": 2.036, "highest_filled_state_shares": {"Si": 0.0, "O": 0.94, "Hf": 0.04, "P": 0.0, "U": 0.03}, "lowest_empty_state_shares": {"Si": 0.0, "O": 0.08, "Hf": 0.0, "P": 0.0, "U": 0.91}, "threshold_shift_V": -0.607, "largest_force_left_eV_per_angstrom": 0.11, "dopants": {"P": {"effective_coordination_number": 3.88, "oxygen_bond_angstrom": 1.533, "share_of_its_oxygens_on_Si": 0.06, "share_of_its_oxygens_on_Hf": 0.81}, "U": {"effective_coordination_number": 4.04, "oxygen_bond_angstrom": 1.966, "share_of_its_oxygens_on_Si": 0.0, "share_of_its_oxygens_on_Hf": 0.59}}, "Si_O_Si_bridges": 47, "oxygens_on_one_Si": 2, "O_O_bonds": 0}, "structure_from_the_learned_potentials": {"cell_angstrom": [10.5, 10.5, 30.0], "elements": "Si O Si Si Si O O O O Si O O Si O O O O O Si O O Si O O Si Si O Si O Si O O O O Si O O Si O Si O O O Si Si O Si Si Si O Si O O O Si O O O O O O O O Si O O O O O Si O O Hf O Hf O O O O O O Hf O O O Hf Hf O Hf O O Hf Hf Hf O O Hf O Hf O O Hf Hf Hf O Hf O O O Hf O O Hf Hf Hf O O O O O O Hf O O Hf O O O O O O O O O O Hf O O Hf Hf O O O O O O O P O O U O O O O O O U O O O O P U O P O O O O O P U O", "tags": "000010011100010000011100110110011101101110000110110000111001101111001000221212122212212122222111211121122122221122122121122111222221111112111111111111111111111111111111111111", "positions_angstrom": [[8.664, 9.329, 6.026], [10.185, 8.838, 5.965], [7.684, 6.596, 5.879], [7.259, 2.282, 8.305], [7.803, 8.875, 11.382], [2.057, 10.131, 5.947], [5.978, 1.662, 7.511], [2.543, 5.756, 11.167], [4.3, 7.65, 11.728], [2.833, 2.376, 8.874], [9.453, 3.037, 5.032], [3.985, 9.291, 7.422], [4.941, 5.082, 6.052], [10.205, 0.036, 9.352], [10.035, 4.465, 7.281], [1.264, 8.725, 8.011], [8.048, 9.364, 7.546], [1.68, 3.224, 8.079], [7.469, 8.053, 8.346], [3.796, 10.377, 12.08], [3.533, 7.367, 9.282], [2.451, 0.508, 11.326], [6.226, 5.941, 5.536], [8.746, 0.332, 5.416], [5.252, 4.421, 9.005], [3.852, 6.513, 10.632], [8.416, 2.32, 7.19], [9.135, 0.839, 10.295], [4.143, 3.268, 9.089], [5.539, 1.998, 5.966], [4.389, 0.881, 5.695], [10.456, 5.96, 11.943], [0.056, 8.1, 10.384], [7.844, 1.383, 9.5], [3.386, 0.126, 6.737], [2.604, 1.805, 10.369], [0.51, 4.915, 9.71], [2.026, 5.938, 5.9], [8.552, 10.294, 11.381], [4.784, 9.197, 11.523], [6.725, 3.709, 8.931], [6.88, 1.986, 5.043], [7.811, 8.13, 5.278], [4.512, 8.522, 8.724], [0.859, 4.606, 8.196], [9.794, 2.063, 11.122], [0.354, 2.346, 12.326], [1.22, 8.806, 6.389], [1.074, 5.076, 11.21], [5.042, 5.444, 10.27], [9.922, 4.499, 5.652], [8.8, 5.603, 5.257], [1.813, 5.718, 7.501], [5.887, 7.891, 8.205], [10.27, 7.562, 11.916], [1.19, 3.676, 11.979], [6.346, 9.194, 12.126], [4.932, 5.23, 7.656], [3.539, 5.602, 5.434], [1.994, 9.778, 10.369], [1.339, 1.06, 12.374], [0.9, 5.006, 5.136], [4.914, 9.522, 9.942], [0.746, 9.264, 9.472], [7.726, 8.206, 9.921], [7.169, 7.392, 15.37], [4.967, 3.49, 5.742], [1.839, 7.519, 5.647], [0.751, 8.136, 13.02], [8.409, 1.913, 5.619], [7.998, 6.759, 7.494], [3.024, 1.074, 7.98], [6.218, 5.175, 23.442], [7.33, 3.426, 23.151], [3.02, 8.692, 18.36], [10.051, 10.423, 22.954], [9.194, 4.804, 14.709], [7.661, 1.676, 24.965], [3.058, 7.557, 20.125], [4.852, 1.673, 24.917], [10.05, 3.418, 22.95], [3.554, 10.423, 24.54], [2.499, 6.671, 17.788], [2.082, 10.422, 23.148], [7.332, 10.428, 23.152], [10.148, 3.246, 20.505], [0.967, 1.672, 23.431], [2.179, 1.5, 16.589], [0.968, 8.673, 23.433], [2.41, 8.674, 24.963], [2.409, 1.675, 24.957], [8.806, 3.423, 24.538], [0.968, 5.172, 23.432], [4.627, 3.294, 20.599], [3.67, 1.529, 21.163], [5.739, 8.601, 21.373], [6.219, 8.677, 23.44], [8.758, 9.816, 14.526], [4.798, 6.821, 20.847], [5.842, 6.704, 19.137], [4.802, 10.426, 22.957], [1.766, 5.875, 19.963], [1.603, 3.191, 17.563], [8.806, 10.425, 24.54], [7.663, 5.174, 24.968], [1.301, 8.239, 14.929], [10.104, 1.674, 24.91], [4.853, 5.174, 24.916], [2.08, 6.923, 23.15], [6.216, 1.676, 23.441], [4.012, 1.86, 14.614], [0.762, 4.916, 21.373], [3.555, 6.922, 24.542], [3.552, 3.423, 24.54], [6.076, 7.411, 17.255], [10.049, 6.922, 22.95], [4.852, 8.672, 24.913], [8.7, 3.84, 19.316], [2.409, 5.173, 24.962], [3.522, 5.08, 20.638], [6.08, 1.833, 21.31], [8.808, 6.923, 24.541], [7.662, 8.679, 24.967], [1.104, 1.964, 21.376], [9.506, 10.339, 20.838], [0.496, 2.098, 18.957], [4.801, 6.923, 22.957], [10.104, 5.171, 24.907], [4.801, 3.423, 22.958], [2.081, 3.425, 23.145], [10.104, 8.668, 24.909], [6.034, 5.098, 21.235], [2.37, 6.521, 15.249], [5.859, 3.629, 18.958], [3.095, 2.738, 19.07], [8.734, 6.346, 15.926], [8.999, 1.671, 20.987], [7.33, 6.926, 23.157], [5.266, 0.045, 20.874], [7.24, 5.053, 19.452], [8.686, 7.865, 12.281], [5.139, 9.296, 14.784], [9.061, 9.943, 18.877], [2.943, 4.489, 16.648], [7.349, 9.226, 17.193], [7.692, 1.164, 17.652], [8.608, 6.006, 20.92], [9.491, 7.138, 21.32], [6.551, 4.262, 16.151], [4.584, 6.339, 16.409], [2.094, 0.94, 19.891], [0.865, 4.661, 18.754], [3.784, 10.059, 19.688], [8.776, 8.475, 21.459], [1.928, 10.089, 14.325], [8.453, 2.58, 15.626], [1.676, 10.174, 18.409], [6.994, 9.63, 14.75], [0.898, 9.91, 20.803], [6.687, 10.233, 19.441], [4.82, 8.813, 17.662], [5.033, 1.256, 17.138], [3.094, 5.992, 16.5], [3.369, 0.358, 15.472], [7.872, 6.177, 17.709], [7.69, 10.286, 18.292], [2.609, 9.013, 16.346], [0.278, 3.459, 16.019], [10.196, 7.603, 15.879], [0.27, 7.306, 20.52], [10.081, 2.612, 13.738], [9.603, 3.34, 15.059], [6.277, 2.543, 16.642], [6.527, 1.028, 14.961]]}, "structure_after_r2SCAN": {"cell_angstrom": [10.5, 10.5, 30.0], "elements": "Si O Si Si Si O O O O Si O O Si O O O O O Si O O Si O O Si Si O Si O Si O O O O Si O O Si O Si O O O Si Si O Si Si Si O Si O O O Si O O O O O O O O Si O O O O O Si O O Hf O Hf O O O O O O Hf O O O Hf Hf O Hf O O Hf Hf Hf O O Hf O Hf O O Hf Hf Hf O Hf O O O Hf O O Hf Hf Hf O O O O O O Hf O O Hf O O O O O O O O O O Hf O O Hf Hf O O O O O O O P O O U O O O O O O U O O O O P U O P O O O O O P U O", "tags": "000010011100010000011100110110011101101110000110110000111001101111001000221212122212212122222111211121122122221122122121122111222221111112111111111111111111111111111111111111", "positions_angstrom": [[8.664, 9.329, 6.026], [10.185, 8.838, 5.965], [7.684, 6.596, 5.879], [7.259, 2.282, 8.305], [7.832, 8.863, 11.352], [2.057, 10.131, 5.947], [5.978, 1.662, 7.511], [2.533, 5.765, 11.184], [4.302, 7.678, 11.712], [2.822, 2.373, 8.878], [9.453, 3.037, 5.032], [3.985, 9.291, 7.422], [4.941, 5.082, 6.052], [10.219, 0.015, 9.327], [10.035, 4.465, 7.281], [1.264, 8.725, 8.011], [8.048, 9.364, 7.546], [1.68, 3.224, 8.079], [7.469, 8.053, 8.346], [3.91, 10.453, 11.981], [3.523, 7.375, 9.282], [2.505, 0.506, 11.331], [6.226, 5.941, 5.536], [8.746, 0.332, 5.416], [5.24, 4.419, 9.009], [3.841, 6.524, 10.639], [8.416, 2.32, 7.19], [9.171, 0.829, 10.28], [4.135, 3.262, 9.09], [5.539, 1.998, 5.966], [4.389, 0.881, 5.695], [10.444, 5.954, 11.945], [0.084, 8.098, 10.405], [7.882, 1.408, 9.501], [3.386, 0.126, 6.737], [2.559, 1.813, 10.367], [0.525, 4.89, 9.721], [2.026, 5.938, 5.9], [8.576, 10.282, 11.355], [4.834, 9.211, 11.495], [6.714, 3.706, 8.926], [6.88, 1.986, 5.043], [7.811, 8.13, 5.278], [4.512, 8.522, 8.724], [0.859, 4.606, 8.196], [9.891, 2.005, 11.116], [0.421, 2.286, 12.346], [1.22, 8.806, 6.389], [1.07, 5.06, 11.232], [5.022, 5.447, 10.267], [9.922, 4.499, 5.652], [8.8, 5.603, 5.257], [1.813, 5.718, 7.501], [5.887, 7.891, 8.205], [10.294, 7.563, 11.94], [1.187, 3.671, 12.029], [6.388, 9.172, 12.081], [4.932, 5.23, 7.656], [3.539, 5.602, 5.434], [2.017, 9.782, 10.375], [1.444, 1.026, 12.45], [0.9, 5.006, 5.136], [4.96, 9.52, 9.91], [0.768, 9.258, 9.484], [7.774, 8.16, 9.912], [7.502, 7.197, 15.453], [4.967, 3.49, 5.742], [1.839, 7.519, 5.647], [0.776, 8.122, 13.043], [8.409, 1.913, 5.619], [7.998, 6.759, 7.494], [3.024, 1.074, 7.98], [6.291, 4.862, 23.454], [7.403, 3.112, 23.164], [3.099, 8.436, 18.368], [10.124, 10.109, 22.966], [9.432, 4.588, 14.869], [7.734, 1.363, 24.978], [3.137, 7.262, 20.108], [4.925, 1.359, 24.93], [10.123, 3.105, 22.962], [3.627, 10.109, 24.553], [2.871, 6.471, 17.646], [2.155, 10.108, 23.161], [7.405, 10.114, 23.164], [10.165, 2.894, 20.546], [1.04, 1.359, 23.443], [2.54, 1.275, 16.623], [1.041, 8.359, 23.445], [2.483, 8.36, 24.975], [2.482, 1.362, 24.969], [8.879, 3.109, 24.551], [1.041, 4.858, 23.444], [4.784, 3.037, 20.58], [3.735, 1.278, 21.186], [5.818, 8.295, 21.386], [6.292, 8.363, 23.452], [9.136, 9.643, 14.646], [4.884, 6.526, 20.836], [5.904, 6.467, 19.103], [4.875, 10.112, 22.97], [1.872, 5.572, 19.984], [1.946, 3.021, 17.528], [8.878, 10.111, 24.552], [7.736, 4.86, 24.98], [1.581, 7.995, 14.874], [10.177, 1.36, 24.922], [4.926, 4.861, 24.928], [2.154, 6.609, 23.162], [6.289, 1.362, 23.453], [4.393, 1.441, 14.645], [0.849, 4.556, 21.332], [3.628, 6.608, 24.554], [3.625, 3.109, 24.553], [6.259, 7.275, 17.266], [10.122, 6.608, 22.962], [4.925, 8.359, 24.925], [8.863, 3.652, 19.287], [2.482, 4.859, 24.974], [3.63, 4.796, 20.674], [6.161, 1.521, 21.306], [8.881, 6.61, 24.553], [7.735, 8.366, 24.979], [1.102, 1.577, 21.399], [9.68, 9.989, 20.879], [0.742, 2.026, 18.972], [4.874, 6.61, 22.969], [10.177, 4.857, 24.919], [4.874, 3.109, 22.97], [2.154, 3.111, 23.157], [10.177, 8.354, 24.921], [6.133, 4.819, 21.221], [2.726, 6.348, 15.121], [6.058, 3.382, 18.965], [3.345, 2.532, 19.059], [9.006, 6.131, 16.088], [9.045, 1.312, 20.91], [7.403, 6.613, 23.169], [5.378, -0.27, 20.882], [7.388, 4.862, 19.444], [8.709, 7.894, 12.304], [5.532, 9.066, 14.827], [9.197, 9.565, 18.924], [3.267, 4.283, 16.515], [7.467, 9.104, 17.18], [7.939, 0.982, 17.907], [8.677, 5.7, 20.987], [9.577, 6.831, 21.351], [6.922, 4.056, 16.349], [4.944, 6.107, 16.267], [2.231, 0.709, 19.903], [1.157, 4.609, 18.503], [3.911, 9.786, 19.667], [8.863, 8.165, 21.484], [2.629, 9.652, 14.156], [8.806, 2.369, 15.878], [1.732, 9.973, 18.48], [7.371, 9.408, 14.732], [1.054, 9.551, 20.846], [6.808, 9.879, 19.474], [4.849, 8.598, 17.539], [5.315, 1.063, 17.239], [3.447, 5.787, 16.378], [3.713, 0.028, 15.59], [8.082, 6.099, 17.854], [7.852, 10.036, 18.371], [2.534, 8.905, 16.425], [0.674, 3.168, 15.906], [10.513, 7.304, 15.893], [0.342, 6.973, 20.538], [10.101, 2.441, 13.741], [9.864, 3.126, 15.147], [6.615, 2.313, 16.769], [6.949, 0.799, 15.142]]}, "run_times": ["melt and quench of 2 cells with the learned potential PET-MAD, 64 runs (174 atoms): 2,369 to 5,615 s each on 4 vCPUs (AMD EPYC, Intel Xeon).", "r²SCAN relaxation, 128 runs (174 atoms): 483 to 8,116 s each on 16 vCPUs (AMD EPYC, Intel Xeon).", "HSE06 single point, 4 runs (174 atoms): 619 to 844 s each on 16 vCPUs (AMD EPYC)."]}